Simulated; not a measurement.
{"formula": "FeGa", "space_group": "R-3m", "property": "surface energy and work function", "of": {"face": "(1 1 -2 0)", "termination": "2 Ga, with Fe2Ga2 at 0.25 Å beneath it as cut"}, "method": {"name": "r²SCAN on a slab", "program": "dft", "known_error": "In our r²SCAN tests on four faces of Fe and Ni, work functions were 0.25 to 1.0 eV too low, and Fe's mean surface energy matched measurement; other magnets' are untested."}, "notes": ["The slab was started in the crystal's magnetic order, and no other was tried at the face.", "The surface stress is rough: in our test on one face of a metal, it went from 0.8 to 1.9 N/m with the mesh and the thickness.", "The moments are sizes, for each element's outermost atoms, however deep those lie. Each is within a sphere whose radius is about 0.4 of its atom's shortest bond, so a change in that bond at the face changes the value by that alone.", "The cut breaks 28.9 Fe–Ga (2.52 to 2.62 Å) and 21.7 Ga–Ga (2.60 to 3.17 Å) bonds per nm², for the two new faces together.", "The slab is bare and stoichiometric. A learned potential (PET-OMat) chose its cut and starting positions, from which r²SCAN relaxed it. A reconstruction may have been missed, and no other thickness was tried.", "The remaining notes are on the crystal's structure and ground state.", "r²SCAN puts the magnetic metals Cr, Fe and Co too low in energy beside many of their compounds, so one that has been made can seem unstable, most of all where that element is among its competing phases.", "r²SCAN can give a metal moments that are too large, or that the real one lacks, and can choose the wrong order."], "structure": {"cell": {"a": 12.464, "c": 7.7}, "sites": [["Fe", "3a", 0, 0, 0], ["Fe", "18h", 0.0731, 0.9269, 0.251], ["Fe", "18h", 0.1153, 0.8847, 0.5819], ["Ga", "3b", 0, 0, 0.5], ["Ga", "18f", 0.3873, 0, 0], ["Ga", "18h", 0.1163, 0.8837, 0.9256]], "relaxed_in": "r²SCAN", "starting_structure": "a measured one from the Crystallography Open Database", "slab": {"atoms": 52, "thickness_A": 12.5, "surface_cell": {"a": 7.64, "b": 7.7, "gamma": 70.4}}}, "values": {"surface_energy_J_per_m2": 1.38, "work_function_eV": 4.61, "tensile_surface_stress_averaged_over_directions_N_per_m": 2.7, "outer_atoms_move_out_from_slab_middle_A": {"Ga": 0.1}, "moment_within_spheres_of_topmost_atoms_μB": {"Fe": 2.9}, "their_moment_within_spheres_in_the_crystal_μB": {"Fe": 2.44}}, "ground_state": {"method": "r²SCAN", "program": "dft", "energy_above_hull_meV_per_atom": 12, "magnetic_order": "ferromagnetic"}, "run_times": {"this_property": ["The learned potential PET-OMat, first guess at the structure, which DFT may not use (26 atoms): 12 s on 4 vCPUs (Intel Xeon).", "The learned potential PET-OMat, screening and relaxations of candidate slabs, 3 runs (at most 96 atoms): from 56 s (1 face) to 1.9 min (6 faces) on 16 vCPUs, summing to 4.0 min.", "r²SCAN relaxation in a fixed cell, 5 runs (25 k-points, spin-polarised, cell with vacuum): from 2.5 min (52 atoms, 7 steps) to 15 min (78 atoms, 9 steps) on 16 vCPUs (AMD EPYC), summing to 30 min.", "r²SCAN single point, 8 runs (spin-polarised): from 2.4 min (26 atoms, 704 k-points) to 8.8 min (78 atoms, 49 k-points, cell with vacuum) on 16 vCPUs (AMD EPYC), summing to 38 min.", "Together these used 19 vCPU-hours.", "These runs were for 5 cuts of its faces together."]}}